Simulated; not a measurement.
{"formula": "BaCaZnTe3", "space_group": "Cmcm", "property": "band gap under pressure", "method": {"name": "r²SCAN+rVV10, from cells of slightly less and more volume with the shape and atoms relaxed, at 0 K", "program": "dft", "known_error": "In our tests of r²SCAN on nine mostly stiff crystals without moments, the gap's dE/d ln V was on average 1.0 eV from the measured one and its dE/dP 7 meV per GPa, though a soft crystal's error per GPa can be many times that."}, "notes": ["The slopes leave out spin–orbit coupling, which can change them.", "The remaining notes are on the crystal's structure and ground state.", "The gap in r²SCAN+rVV10 is typically 20 to 30% too narrow, by our tests.", "With spin–orbit coupling a gap in r²SCAN+rVV10 is usually too narrow, so it needn't be nearer the real one than the gap without."], "caution": "Some of these results are doubtful; see the notes after them.", "values": {"gap_slope_with_pressure_meV_per_GPa": -84.2, "gap_slope_with_log_volume_eV": 2.6, "least_direct_gap_slope_with_log_volume_eV": 1.5, "hydrostatic_bulk_modulus_GPa": 30.9}, "structure": {"cell": {"a": 4.499, "b": 14.931, "c": 11.73}, "sites": [["Ba", "4c", 0, 0.2498, 0.25], ["Ca", "4a", 0, 0, 0], ["Zn", "4c", 0, 0.5374, 0.25], ["Te", "4c", 0, 0.9302, 0.25], ["Te", "8f", 0, 0.36, 0.5671]], "relaxed_in": "r²SCAN+rVV10", "starting_structure": "a calculated one from the Open Quantum Materials Database"}, "ground_state": {"method": "r²SCAN+rVV10", "program": "dft", "energy_above_hull_meV_per_atom": 18, "band_gap_eV": 1.64, "band_gap_with_spin_orbit_eV": 1.39, "magnetic_order": "none"}, "notes_on_the_results": {"notes": ["With 2% less and more volume (steps of 0.02 in ln V), and the shape and atoms relaxed, the pressure changes by +0.65 and −0.59 GPa, which is a bulk modulus of 30.9 GPa. Each 1% of volume changes a by 0.23%, b by 0.35% and c by 0.42%.", "The r²SCAN+rVV10 gap changes by −54 meV when squeezed and by +50 meV when stretched, so dE/d ln V is 2.60 eV and dE/dP is −84.2 meV per GPa.", "The least direct gap changes by −31 meV when squeezed and by +29 meV when stretched, so its dE/d ln V is 1.50 eV and its dE/dP is −48.7 meV per GPa.", "Its elastic constants didn't settle whether the structure is mechanically stable, and these results are for it with its symmetry kept."]}, "run_times": {"this_property": ["r²SCAN+rVV10 relaxation in a fixed cell, 6 runs (12 atoms, 120 k-points): from 9 s (3 steps) to 26 s (5 steps) on 16 vCPUs, summing to 95 s.", "r²SCAN+rVV10 single point with band energies, 3 runs (12 atoms, 24 k-points, bands at 54 k-points): 12 to 13 s each on 16 vCPUs (AMD EPYC), summing to 37 s.", "Together these used 35 vCPU-minutes."]}}